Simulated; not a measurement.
{"property": "capture of carriers at a defect's level", "host": "monoclinic HfO₂", "formula": "HfO2", "space_group": "P2_1/c", "defect": "Si on a site of Hf next to W on a site of Hf", "symbol": "Si_Hf–W_Hf", "level": "(-1/-2)", "method": "Every value is calculated by DFT, and not measured, in our plane-wave PAW DFT code. Each is under its method's name: the screened hybrid HSE06; DD-r²SCAN, which is r²SCAN with a share of 1/ε∞ = 0.22 of unscreened exact exchange; the middle-range hybrid HISS; or plain r²SCAN, whose gap is too narrow. The cell has 144 sites, on r²SCAN's lattice, with one mean-value k-point and smooth cutoffs centred on 510 eV (HSE06 and HISS) and 540 eV (DD-r²SCAN and r²SCAN). Each charge's start came from a search of many sites, shapes and spins in r²SCAN and HSE06, on an earlier build. HSE06 relaxed those starts. To find two states that a downhill path joins, one charge's structure is then given the other charge and relaxed. Each method relaxed both states at those spins, and followed each along the line through the minima, with closed shells kept unpolarised. Lower electronic states were searched for at both minima's structures, and not at the other points. The points take a looser SCF tolerance than the default, which moved a test's energy by under 0.2 meV. Where the carrier leaves its orbital on the defect, the difference of the two curves is extended as a straight line. Levels have Kumagai and Oba's correction (Phys. Rev. B 89, 195205), and count from that method's own band edges. The ions beyond the cell are added, as a second vibration that a point charge displaces, to the relaxation energies, Huang–Rhys factors, light, barriers and cross-sections. Cross-sections follow Alkauskas, Yan and Van de Walle (Phys. Rev. B 90, 075202), on each method's anharmonic curves. All take HSE06's electron–phonon coupling with the bands within 26 meV of the edge, uncorrected for the cell's charge, and a point charge's Sommerfeld factor at HSE06's harmonic mean mass. That analysis is by our own code. There is no spin–orbit coupling, dispersion term, vibrational entropy or narrowing of the gap by vibrations.", "lab_check": {"result": "This kind missed most of the marks that were set before it was compared with measurements. Only its levels passed. The figures are HSE06's, mostly for Si, Ge and GaN, and no gate oxide or silicon nitride was checked.", "levels": "Passed in HSE06 and DD-r²SCAN, and missed in the other two. 55 of 57 were found, and missed by 0.13 eV on average (10% of the gap), and by up to 0.67. DD-r²SCAN's missed by 0.13, HISS's by 0.18 and r²SCAN's by 0.28. Differences within a host missed by 0.14 eV, which is 90% of their mean size, though those over 0.2 eV had the right sign in 93% of pairs. The only three in oxides (Ga₂O₃ and ZnO) were all about 0.4 eV too shallow (34 to 71% of their depth). HSE06's gaps of GaN and AlN are 8% too narrow, and the other hybrids' 5 to 16% too wide. Oxides' gaps may be further off.", "relaxation_energies": "Missed. 20 were too large by 0.17 eV on average (53% of the measured mean), as an offset and not a factor, and the other hybrids' were larger still. In GaN about 0.07 eV of that comes from how the measured ones are defined. Changes within a host were good to 28%, and those over 0.1 eV had the right sign in 96% of pairs. Ten phonon energies were 37% too low, largely as they leave out the ions beyond the cell.", "light": "Missed. All 16 energies were too low, by 0.45 eV on average (17%; DD-r²SCAN's missed by 12% and HISS's by 11%) and by up to 1.3 in ZnO, though changes over 0.2 eV within a host all had the right sign. Ten widths in GaN were within 11% on average, but their order was unreliable.", "cross_sections": "Missed badly. 30 of 44 got a value. The 16 that release under three times their relaxation energy were off by a median factor of 10, and by up to 10⁵. The other 14 were off by a median factor of about 6,000, and by up to 10¹⁰ or more, nearly all too low, as were all 7 at attractive centres.", "barriers": "Missed. The cross-sections' own had a value for only 11, which missed by 0.02 eV on average, or as much as their size. Of the 16 classical barriers on the curves, 8 were under 0.1 eV, and the rest were 0.12 to 2.3 eV. So a high barrier or a small cross-section here doesn't show that the real capture is slow."}, "known_error": "A random sample, of 69 levels of 25 defects, was repeated in HSE06 in a cell about twice as large, at one k-point. In gaps over 2 eV the levels moved by 0.3% of the gap on average, the relaxation energies by 1.5% of their mean and the barriers by 5% of theirs. In narrower gaps those were 1.3%, 7% and 27%, the last mostly in a few cases. Cross-sections typically moved under twofold, but at worst by over 10⁵ (in Ge). By the later, fuller set of those repeats, about one in nine distances between the minima, and one in seven Huang–Rhys factors, moved by 10% or more. Searching 26 crossings in all coordinates changed their barriers by about 20% of their mean, and lowered 5 by over 0.1 eV. In a small cell, VASP's HSE06 repeated 172 sums of the two relaxation energies to 0.3% of their mean in the wider gaps, and to 0.5% in the narrower. In one more it ended in another electronic state, and was 55% higher. A barrier that rests on an extended curve is rough. Searching 61 defects again, with three times the random moves, found a lower state at 7 of their 183 stable charges (4%).", "definitions": "Q is the mass-weighted distance along the straight line from the higher charge's minimum (x = 0) to the lower's (x = 1). A charge's relaxation energy is its energy at the other's structure above its own minimum. Its phonon energy is from the cell's curvature along Q about that minimum, and its Huang–Rhys factor counts the phonons in its relaxation. A barrier on the curves is the least classical energy at which the two states meet, with the carrier at its band's edge. Tunnelling or a crossing off the line can make a real activation energy far lower, and a repulsive centre's field adds to it. Marcus's is (released − λ)²/4λ, for the mean relaxation energy λ, where the two are within twofold. A capture is inverted if it releases more than the final charge's relaxation energy. Light's energies are vertical ones, between the level and that band's edge. They're given where they lie in the gap and both charges keep the carrier on the defect, and don't show that it glows. A width is at half height, for a Gaussian. It takes one vibration along the line for all those in the cell, and so is narrower than they would give wherever soft and stiff ones both take part. A cross-section is for direct capture by many phonons alone, into one final structure, and is the coefficient over √(3kT/m), with the density-of-states mass. It leaves out capture through excited or hydrogen-like states, other vibrations, Auger capture and light, so a real one can be far larger. The carrier is taken to be in its band, though many oxides trap holes by themselves. A host's atom between the sites, with an empty site beside it, has sometimes just swung aside by about 1 Å, with its bonds whole. A small v is a vacancy.", "notes_with_values_in_HSE06_unless_they_name_another_method": ["In this host HSE06 traps a hole with no defect, about 0.11 eV from its band's edge. So a defect binds one only by as much as its level is deeper than that.", "Some of these results are doubtful; see the notes after them."], "band_gap_eV": {"HSE06": 5.72, "DD-r²SCAN": 6.58, "HISS": 6.58, "r²SCAN": 4.59}, "level_above_valence_band_eV": {"HSE06": 4.82, "DD-r²SCAN": 5.2, "HISS": 5.4, "r²SCAN": 4.11}, "distance_between_the_minima_u½Å": {"HSE06": 3.71, "DD-r²SCAN": 3.67, "HISS": 3.63, "r²SCAN": 3.67}, "longest_move_of_an_atom_Å": {"HSE06": 0.35, "DD-r²SCAN": 0.34, "HISS": 0.35, "r²SCAN": 0.33}, "part_of_each_relaxation_energy_from_ions_beyond_the_cell_eV": 0.28, "states": [{"charge": -1, "net_spin_μB": 1, "structure_in_HSE06": "One W lies on a 7-fold site of Hf, with 7 O at 2.00 to 2.21 Å. One Si lies 0.62 Å from a 7-fold site of Hf, with 3 O at 1.66 to 1.70 Å. Those two atoms are 3.66 Å apart.", "relaxation_energy_eV": {"HSE06": 1.34, "DD-r²SCAN": 1.37, "HISS": 1.41, "r²SCAN": 1.26}, "phonon_energy_meV": {"HSE06": 32, "DD-r²SCAN": 32, "HISS": 33, "r²SCAN": 31}, "Huang_Rhys_factor": {"HSE06": 36.0, "DD-r²SCAN": 37.0, "HISS": 37.0, "r²SCAN": 35.0}}, {"charge": -2, "net_spin_μB": 2, "structure_in_HSE06": "One W lies on a 7-fold site of Hf, with 6 O at 2.02 to 2.24 Å. One Si lies 0.66 Å from a 7-fold site of Hf, with 3 O at 1.66 to 1.69 Å. Those two atoms are 3.66 Å apart.", "relaxation_energy_eV": {"HSE06": 1.12, "DD-r²SCAN": 1.48, "HISS": 1.56, "r²SCAN": 0.9}, "phonon_energy_meV": {"HSE06": 26, "DD-r²SCAN": 26, "HISS": 27, "r²SCAN": 24}, "Huang_Rhys_factor": {"HSE06": 36.0, "DD-r²SCAN": 49.0, "HISS": 50.0, "r²SCAN": 29.0}}], "electron_capture": {"reaction": "Si_Hf–W_Hf(-1) + e⁻ → Si_Hf–W_Hf(-2)", "centre": "repulsive", "energy_released_eV": {"HSE06": 0.9, "DD-r²SCAN": 1.38, "HISS": 1.18, "r²SCAN": 0.48}, "barrier_rests_on_an_extended_curve_in": "HSE06", "barrier_on_the_curves_eV": {"HSE06": 0.05, "DD-r²SCAN": 0.0, "HISS": 0.03}, "Marcus's_barrier_eV": {"HSE06": 0.02, "DD-r²SCAN": 0.0, "HISS": 0.02, "r²SCAN": 0.08}, "absorbed_light_that_frees_the_carrier_eV": {"HSE06": 2.24, "DD-r²SCAN": 2.75, "HISS": 2.59, "r²SCAN": 1.74}, "doubts_on_the_cross_section": "The coupling along the line is very weak, as it is where symmetry forbids it, so other vibrations, or a band just past the edge, may carry the capture.", "direct_multiphonon_cross_section_at_300_K_cm²": {"HSE06": 2.2e-19, "DD-r²SCAN": 1.4e-18, "HISS": 5.4e-19, "r²SCAN": 1.2e-20}, "its_range_among_the_hybrids_in_decades": 0.8, "in_HSE06": {"coupling_eV_per_u½Å": 0.0023, "coupling_taken_at": "Si_Hf–W_Hf(-2)", "Sommerfeld_factor_at_300_K": 0.009, "coefficient_at_300_K_cm³_per_s": 2e-12, "cross_section_cm²": {"150 K": 3.1e-20, "450 K": 5.3e-19}, "its_activation_energy_near_300_K_eV": 0.06}}, "hole_capture": {"reaction": "Si_Hf–W_Hf(-2) + h⁺ → Si_Hf–W_Hf(-1)", "centre": "attractive", "energy_released_eV": {"HSE06": 4.82, "DD-r²SCAN": 5.2, "HISS": 5.4, "r²SCAN": 4.11}, "barrier_rests_on_an_extended_curve_in": "HSE06, DD-r²SCAN, HISS and r²SCAN", "barrier_on_the_curves_eV": {"HSE06": "over 2.5", "DD-r²SCAN": "over 2.5", "HISS": "over 2.5", "r²SCAN": "over 2.5"}, "Marcus's_barrier_eV": {"HSE06": "over 2.5", "DD-r²SCAN": "over 2.5", "HISS": "over 2.5", "r²SCAN": 2.12}, "emitted_light_eV": {"HSE06": 3.48, "DD-r²SCAN": 3.83, "HISS": 3.99, "r²SCAN": 2.85}, "its_width_at_0_K_eV": {"HSE06": 0.49, "DD-r²SCAN": 0.49, "HISS": 0.5, "r²SCAN": 0.48}, "doubts_on_the_cross_section": "In HSE06 the capture releases over three times its relaxation energy, where one vibration gives far too little, and other routes usually take over. The coupling along the line is very weak, as it is where symmetry forbids it, so other vibrations, or a band just past the edge, may carry the capture. An attractive centre often captures much faster through its hydrogen-like states.", "direct_multiphonon_cross_section_at_300_K_cm²": {"HSE06": "under 1e-24", "DD-r²SCAN": "under 1e-24", "HISS": "under 1e-24", "r²SCAN": "under 1e-24"}, "in_HSE06": {"coupling_eV_per_u½Å": 0.0029, "coupling_taken_at": "Si_Hf–W_Hf(-2)", "Sommerfeld_factor_at_300_K": 30.0}}, "agreement_between_methods": {"the_level_lies": {"in the gap's upper half": "HSE06, DD-r²SCAN, HISS and r²SCAN"}, "the_lower_barrier_on_the_curves_is": {"the electron's": "HSE06, DD-r²SCAN, HISS and r²SCAN"}, "the_electron's_capture_is": {"not inverted": "HSE06, DD-r²SCAN, HISS and r²SCAN"}, "the_hole's_capture_is": {"inverted": "HSE06, DD-r²SCAN, HISS and r²SCAN"}, "range_of_λ_among_the_hybrids_as_percent_of_its_mean": 19}, "atoms_in_HSE06": {"orbital_that_takes_the_carrier": "By Löwdin's projections at x = 0.5 and one k-point, which can make like atoms differ, it has 71% on W1 (mostly d) and 6% on O9 (mostly p), and 1% on the half of the atoms that is furthest from the defect.", "bonds_and_near_distances_that_change_most_Å_from_-1_to_-2": ["O9–W1 2.213 → 2.755", "Hf2–O9 2.260 → 2.149", "Hf1–O9 2.134 → 2.045", "O8–W1 2.147 → 2.235", "Hf3–O9 2.165 → 2.080", "O6–W1 2.127 → 2.199"], "columns": "atom | place at x = 0, in Å from the defect's middle | move to x = 1, in Å | moments at x = 0 and 1, in μB | Bader charges likewise", "nearest_atoms": ["W1 | -1.17 -1.37 0.32 | 0.08 -0.09 0.16 | 1.53 2.29 | 2.50 2.05", "Si1 | 1.17 1.37 -0.32 | -0.06 -0.02 0.01 | -0.55 -0.55 | 2.51 2.50", "O1 | -0.03 0.23 -0.42 | -0.07 -0.01 0.01 | 0.00 0.00 | -1.50 -1.53", "O2 | 0.55 2.65 0.54 | -0.02 0.00 0.01 | -0.06 -0.06 | -1.55 -1.55", "O3 | 0.95 1.91 -1.92 | -0.01 0.00 0.01 | -0.05 -0.05 | -1.53 -1.54", "O4 | 0.52 -2.42 0.53 | 0.15 -0.03 0.02 | 0.05 0.08 | -1.32 -1.33", "O5 | -0.43 -0.70 2.10 | 0.06 0.03 0.14 | 0.03 0.07 | -1.32 -1.33", "O6 | -2.73 -0.25 1.25 | -0.03 0.00 0.01 | 0.04 0.06 | -1.37 -1.40", "O7 | -2.19 -2.89 1.45 | -0.03 -0.06 0.04 | 0.04 0.06 | -1.38 -1.39", "O8 | -1.78 -2.83 -1.13 | -0.05 0.04 -0.02 | 0.04 0.05 | -1.38 -1.40", "O9 | -2.26 -0.36 -1.32 | -0.17 0.18 -0.24 | 0.02 0.04 | -1.37 -1.37", "O10 | 3.44 2.46 -1.28 | 0.01 0.00 0.00 | -0.03 -0.03 | -1.38 -1.38", "O11 | 2.46 -0.34 1.37 | 0.01 -0.01 0.01 | -0.04 -0.04 | -1.36 -1.36", "O12 | 2.94 -0.42 -1.43 | 0.00 -0.01 0.00 | -0.03 -0.03 | -1.36 -1.36", "Hf1 | -0.78 0.76 -2.37 | -0.03 -0.01 -0.02 | 0.01 0.01 | 2.75 2.74", "Hf2 | -3.37 1.22 -0.15 | 0.02 -0.03 -0.03 | 0.01 0.02 | 2.77 2.77", "Hf3 | -2.93 -1.82 -2.77 | -0.01 0.04 -0.01 | 0.01 0.01 | 2.76 2.76"]}, "curves_in_HSE06": {"columns": "x | Q in u½Å | the cell's energy in eV above its own minimum, of Si_Hf–W_Hf(-1) | of Si_Hf–W_Hf(-2). Brackets mark a point that the curve leaves out, as one charge's electrons are changing their state there or before it, and a dash one that wasn't obtained.", "points": ["-0.92 | -3.40 | 2.670 | (3.597)", "-0.73 | -2.71 | 1.459 | (2.383)", "-0.53 | -1.96 | 0.649 | (1.566)", "-0.32 | -1.20 | 0.210 | (1.114)", "0.00 | 0.00 | 0.000 | (0.833)", "0.25 | 0.93 | 0.089 | 0.631", "0.50 | 1.85 | 0.318 | 0.277", "0.75 | 2.78 | 0.646 | 0.068", "1.00 | 3.71 | 1.055 | 0.000", "1.36 | 5.03 | 1.764 | 0.134", "1.76 | 6.52 | (2.625) | 0.590", "2.18 | 8.07 | – | 1.391", "2.63 | 9.74 | – | 2.593"]}, "host_crystal": {"primitive_cell_Å": ["5.1136 0.0000 -0.0068", "0.0000 5.1816 0.0000", "-0.8647 0.0000 5.2237"], "supercell_matrix": [[-1, 2, -1], [1, 2, 1], [2, -1, -1]], "nearest_image_Å": 12.4, "means_over_directions_in_r²SCAN": {"optical_permittivity": 4.55, "static_permittivity": 17.6, "mean_longitudinal_optical_phonon_meV": 83}, "masses_of_one_band_and_valley_in_HSE06": {"electron": {"density_of_states": 1.6, "harmonic_mean": 1.3}, "hole": {"density_of_states": 3.1, "harmonic_mean": 2.7}}}, "notes_on_the_results": {"notes_with_values_in_HSE06_unless_they_name_another_method": ["This Si_Hf–W_Hf(-1) lies 0.08 eV above the lowest that was found at that charge, and so is metastable. The level between the two charges' lowest states is at 4.89 eV from the valence band's edge.", "Si_Hf–W_Hf(-1) has opposed moments, and may be a broken-symmetry stand-in for its true spin state.", "Si_Hf–W_Hf(-2) has opposed moments, and may be a broken-symmetry stand-in for its true spin state.", "At the other charge's structure Si_Hf–W_Hf(-2) has a lower electronic state than the one whose values are given: by 0.06 eV in DD-r²SCAN (net spin 0 μB) and 0.14 eV in HISS (net spin 0 μB).", "In HSE06 and r²SCAN the carrier changes its orbital on the defect between the minima. The curves keep to one orbital, so barriers beyond that change are less sure."]}, "run_times": ["HSE06 relaxation and search for lower electronic states in our DFT code, 4 runs (144 atoms): 31 to 51 s each on one H100.", "HSE06 in our DFT code: both charges' relaxations, the points of both curves, and the searches for lower electronic states (144 atoms): 358 s on one H100.", "HSE06 relaxation of the perfect supercell, and band edges in the primitive cell, in our DFT code (144 atoms): 19 s on one H200.", "HSE06 electron–phonon couplings with the band edges in our DFT code (144 atoms): 215 s on one H100.", "DD-r²SCAN in our DFT code: both charges' relaxations, the points of both curves, and the searches for lower electronic states (144 atoms): 617 s on one H100.", "DD-r²SCAN relaxation of the perfect supercell, and band edges in the primitive cell, in our DFT code (144 atoms): 17 s on one H200.", "HISS in our DFT code: both charges' relaxations, the points of both curves, and the searches for lower electronic states (144 atoms): 566 s on one H100.", "HISS relaxation of the perfect supercell, and band edges in the primitive cell, in our DFT code (144 atoms): 49 s on one H200.", "r²SCAN in our DFT code: both charges' relaxations, the points of both curves, and the searches for lower electronic states (144 atoms): 1,814 s on 32 vCPUs (Intel Xeon 6975P-C).", "r²SCAN relaxation of the perfect supercell, and band edges in the primitive cell, in our DFT code (144 atoms): 20 s on 32 vCPUs (AMD EPYC)."]}